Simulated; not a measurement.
{"formula": "MgTi2Ir3", "space_group": "P4/mmm", "property": "relaxed structure and formation energy", "method": {"name": "r²SCAN", "program": "our DFT code", "known_error": "On alloys and other crystals with few anions or none in our tests, it missed measured formation enthalpies by 0.05 eV per atom and volumes by 1.5% on average. Its competing phases and elements may have used any of our builds. Put on one zero, their energies agreed within 0.13 meV per atom in nine of ten, but about one magnetic run in fifty ended in another state."}, "notes": ["DFT took every step of the relaxation. No distortion of lower symmetry was looked for, except any that an order of spins or orbitals brings, so the crystal may be unstable against one.", "The values with spin–orbit coupling rest on a further run, with no atom moved. All the others leave it out. In our tests on six compounds, our DFT code and VASP differed by 0.01 eV per atom on average in the coupling's effect on the formation energy.", "The hull is built from a list of measured and predicted phases of these elements, in the same method. Most of those were relaxed by a learned potential and then loosely by DFT, which in a few left the potential's cell as it was.", "In our tests the cohesive energies of 22 transition metals missed by 0.4 eV per atom on average, and a compound carries its elements' errors in proportion.", "The states at the Fermi level are averaged over about 0.1 eV.", "A label such as Ir1 counts that element's sites, in the structure's order.", "The formation energy is relative to hcp Mg, ω-Ti (lower in r²SCAN than its usual form) and fcc Ir."], "caution": "Some of these results are doubtful; see the notes after them.", "structure": {"cell": {"a": 2.999, "c": 9.993}, "sites": [["Mg", "1a", 0, 0, 0], ["Ti", "2g", 0, 0, 0.3289], ["Ir", "1d", 0.5, 0.5, 0.5], ["Ir", "2h", 0.5, 0.5, 0.1793]], "relaxed_in": "r²SCAN", "before_relaxation": {"source": "a calculated one from the Alexandria database", "space_group": "P4/mmm", "cell": {"a": 2.995, "c": 10.19}, "sites": [["Mg", "1a", 0, 0, 0], ["Ti", "2g", 0, 0, 0.3298], ["Ir", "1d", 0.5, 0.5, 0.5], ["Ir", "2h", 0.5, 0.5, 0.1793]]}}, "values": {"formation_energy_eV_per_atom": -0.858, "energy_above_hull_meV_per_atom": 35, "cohesive_energy_eV_per_atom": 6.27, "band_gap_eV": 0.0, "states_at_fermi_level_per_eV_per_atom": 0.51, "unenhanced_sommerfeld_coefficient_mJ_per_K2_per_mol_of_atoms": 1.2, "density_g_per_cm3": 12.87, "volume_Å3_per_atom": 14.98, "magnetic_order": "none", "formation_energy_with_spin_orbit_eV_per_atom": -0.843, "band_gap_with_spin_orbit_eV": 0.0, "states_at_fermi_level_with_spin_orbit_per_eV_per_atom": 0.52, "dimensions_of_bonding": 3, "is_polar": false, "nearest_neighbours_Å": {"Ti–Ir": 2.59, "Mg–Ir": 2.78}, "neighbours": {"Mg": "8 Ir at 2.78 Å and 4 Mg at 3.00 Å", "Ti": "8 Ir (4 at 2.59 and 4 at 2.72 Å), 5 Ti (4 at 3.00 and 1 at 3.42 Å) and 1 Mg at 3.29 Å", "Ir1": "8 Ti at 2.72 Å and 4 Ir at 3.00 Å", "Ir2": "4 Ti at 2.59 Å, 4 Mg at 2.78 Å and 4 Ir at 3.00 Å"}, "lowest_mixture_of_other_formulas": [{"formula": "MgTiIr2", "space_group": "Fm-3m", "share_of_atoms": 0.667, "formation_energy_eV_per_atom": -0.861, "structure_is_from": "the Materials Project"}, {"formula": "TiIr", "space_group": "Cmmm", "share_of_atoms": 0.333, "formation_energy_eV_per_atom": -0.957, "structure_is_from": "OQMD"}], "energy_above_that_mixture_meV_per_atom": 35}, "notes_on_the_results": {"notes": ["Started from a learned potential's guess instead, DFT relaxes the crystal into another form, which isn't clearly lower.", "Another structure of this formula, one from Alexandria in space group P4/mmm too, with much the same sites, lies 9 meV per atom above the crystal.", "No lower state came from starting with parallel or opposed spins."]}, "run_times": {"relaxation_and_ground_state": ["The learned potential PET-MAD, first guess at the structure, which DFT may not use (6 atoms): 13 s on 4 vCPUs (Intel Xeon).", "Our DFT code, r²SCAN single point, 24 runs: from 4 s (6 atoms, 400 k-points, light settings) to 34 s (12 atoms, 200 k-points, spin-polarised, light settings) on 4 vCPUs, summing to 4.5 min.", "Our DFT code, r²SCAN relaxation, 3 runs (6 atoms): from 6 s (392 k-points, 5 steps) to 14 s (432 k-points, 6 steps) on 4 vCPUs, summing to 34 s.", "Our DFT code, r²SCAN single point with band energies (6 atoms, 486 k-points, bands at 241 k-points): 9 s on 4 vCPUs (AMD EPYC 9R45).", "Our DFT code, r²SCAN single point with density of states (6 atoms, 200 k-points, 1,600-point k-mesh for the density of states): 7 s on 4 vCPUs (Intel Xeon 6975P-C).", "Our DFT code, r²SCAN+SOC single point with density of states (6 atoms, 200 k-points, 1,600-point k-mesh for the density of states): 26 s on 16 vCPUs (AMD EPYC).", "Together these used 29 vCPU-minutes."]}}